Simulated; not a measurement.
{"what": "Modifying a surface, as before an etch: added H, on bare Ge(100), with buckled dimers (p(2×2))", "coverage": "12 H atoms in the cell, which is 9.4 per nm², or 3/2 for each (1×1) cell of the unreconstructed face", "series": "The coverage changes, through 2, 4, 6, 8, 10, 12 and 16 in the cell.", "method": "Plane-wave PAW DFT in our DFT code, with a smooth cutoff centred on 570 eV, a Γ-centred 3×3 mesh, a dipole correction, and Gaussian smearing of 0.02 eV, extrapolated to zero. Slabs and gases were relaxed in r²SCAN+rVV10. RPBE, rev-vdW-DF2 and HSE06 are single points on the r²SCAN+rVV10 structures and lattice, and of those only rev-vdW-DF2 has dispersion. The cell keeps the untreated lattice, so a modified layer can be strained. Energies have no zero-point, thermal or spin–orbit terms, and none is a barrier. Each slab's energy had a search for lower electronic states, spin-polarised ones included (a lighter one in HSE06). Each gas is the lowest of a few shapes, in each functional's own lowest spin, which needn't be the measured ground state.", "starting_surface": "Ge₅₆H₁₆, over 128.0 Å². The slab was cut from the bulk crystal, with 7 atomic layers and an H-capped back. The lowest 2 layers and their H are held. The p(2×2) buckling stands in for the real face's closely related c(4×2).", "search": "Basin hopping with short anneals, on the learned potentials PET-MAD-XS and PET-MAD-S (1.6), which have no spin, tried 12,643 structures, with the added atoms on the surface, in its bonds and beneath it. From the lowest, 200 more were tried on another learned potential. The lowest structures on like materials and with other added elements were also tried here, first on a learned potential. The surface's own atoms could move, but none was added or lost. A structure didn't count if a molecule had come off (but for a hydride that hydrogen bonds hold), if two like added atoms had bonded, if one lay among the held atoms, or if it stood over 6 Å above the starting top. DFT calculated 20 of them and relaxed 4, with PET-MAD-S choosing the optimiser's steps. The lowest in this cell needn't be the real surface's form, nor one that it can reach.", "known_errors": "This kind's check against measurements passed for structures, and missed for energies and levels. In r²SCAN+rVV10, 25 bond lengths of adatoms on metals, Si and Ge were off by a mean 1.3% (0.03 Å), and the commonest site was right in all 30 layers, though for I on Ni(100) the lowest structure was a rebuilt one, and not the measured overlayer. It overbound H, O, Cl and I on metals by a mean 12% of the bond to the free atom (0.41 eV in 14 cases, against a mark of 8%), and by 28% in the four with a halogen. On those 14, rev-vdW-DF2 erred by 12% and RPBE by 5%. They take the lowest calculated coverage, which can be below the measured one. In r²SCAN+rVV10, eight changes of a work function, ionisation energy or electron affinity were off by a mean 38% (0.51 eV, against a mark of 25%), and 11 of 12 measured signs were right. The largest error was 87% (2.6 eV), for O on diamond, where the search found a rebuilt layer that the real surface needn't have. No binding energy was checked on a semiconductor. Against nine measured enthalpies of reactions among main-group gases, the bare electronic energies were off by a mean 2% (0.16 eV) in r²SCAN+rVV10, 8% in RPBE, 5% in rev-vdW-DF2 and 2% in HSE06. Against four of tungsten's fluorides, which also lack spin–orbit coupling, r²SCAN+rVV10 overbound by a mean 7% (0.9 eV). Removal energies haven't been checked against measurements, and aren't etch rates. They can jump by several eV between coverages, with how well the hole heals. Of about 1,600 whose remaining atoms another calculation also reached, a fifth were over 10% lower with the rest in its lowest known form. RPBE's removal energies can be far below the others'. In one test each on Si, TiN and HfO₂, relaxing the slabs in RPBE at its own volume raised them by 1, 5 and 19% (up to 0.65 eV), which closed under a fifth of that difference. A second search, twice as hard and from another seed, ended over 0.05 eV a cell above or below the first in 3 of 78 plain overlayers, and in 33 of 76 rebuilt layers. Those 33 differed by a median 3% of the mean reaction energy (0.04 eV), and four by over 10%. On the same structures and one k-point, VASP differed from our DFT code by a mean 0.7% in both 173 reaction energies (0.01 eV) and 100 removal energies (0.03 eV). Lower structures can still have been missed. A rebuilt layer's shift of levels depends on the structure that its search ended in, which all the methods share. In 76 such layers a second search moved it by a mean 22% (0.24 eV) in r²SCAN+rVV10, and by up to 2 eV, with a change of sign. It moved 78 plain overlayers' shifts by a mean 4%, and seven of those by 0.05 to 0.5 eV.", "lowest_structure_in_r²SCAN+rVV10": "Back bonds broken in the cell: 2. Added atoms that lie beneath a neighbour: 0. Atoms other than H, N, O, S and halogens that lie over 1.2 Å from the starting places that they best match: 2 Ge (up to 1.3 Å).", "reaction_energies_eV (negative is downhill)": [{"reaction": "1/2 H₂(g) → H(surface)", "mean_from_the_starting_surface": {"r²SCAN+rVV10": -0.44, "RPBE": -0.21, "rev-vdW-DF2": -0.28, "HSE06": -0.42}, "methods_on_its_sign": "they agree", "mean_from_10_to_12_in_the_cell": {"r²SCAN+rVV10": -0.02, "RPBE": 0.13, "rev-vdW-DF2": 0.04, "HSE06": 0.02}}, {"reaction": "H(g) → H(surface)", "mean_from_the_starting_surface": {"r²SCAN+rVV10": -2.78, "RPBE": -2.5, "rev-vdW-DF2": -2.71, "HSE06": -2.69}, "methods_on_its_sign": "they agree"}], "taking_off_an_atom": {"about": "The energy to take one atom of the surface into the gas, alone or with ligands from within 5 Å. PET-MAD-S ranked up to 12 unlike atoms that have enough within that reach, mostly with only their own and the nearest others, and DFT relaxed what the easiest of those left behind. That had no further search, so each value is an upper bound on its reaction's energy in this cell. A lone atom was taken from a modified site. Bonds and moves are net changes, since a like atom can drop into the hole. Only these products were tried.", "from_this_surface": [{"leaves_as": "GeH₂(g)", "its_unpaired_electrons_in_r²SCAN+rVV10": 0, "energy_eV": {"r²SCAN+rVV10": 4.0, "RPBE": 2.72, "rev-vdW-DF2": 3.3, "HSE06": 3.72}, "methods_on_the_sign": "they agree", "bonds_cut": {"Ge–Ge": 2}, "its_ligands": "It had 2 of its 2 ligands already.", "atoms_tried": 12, "largest_move_of_the_rest_Å": 0.42}, {"leaves_as": "GeH₄(g)", "its_unpaired_electrons_in_r²SCAN+rVV10": 0, "energy_eV": {"r²SCAN+rVV10": 3.6, "RPBE": 2.37, "rev-vdW-DF2": 2.95, "HSE06": 3.32}, "methods_on_the_sign": "they agree", "bonds_cut": {"Ge–Ge": 4, "Ge–H": 4}, "net_bonds_gained_by_the_rest": {"Ge–Ge": 4}, "its_ligands": "It had none of its 4 ligands, and took 4 from other atoms.", "atoms_tried": 9, "largest_move_of_the_rest_Å": 1.36, "with_the_rest_in_its_lowest_known_form": {"about": "Another calculation reached a lower structure of the remaining atoms, from another starting surface on the same held atoms. Getting there from this one may take several hops, which weren't calculated.", "energy_eV": {"r²SCAN+rVV10": 2.05, "RPBE": 0.89, "rev-vdW-DF2": 1.57, "HSE06": 1.78}}}], "from_the_starting_surface": [{"leaves_as": "Ge(g)", "its_unpaired_electrons_in_r²SCAN+rVV10": 2, "energy_eV": {"r²SCAN+rVV10": 5.17, "RPBE": 4.04, "rev-vdW-DF2": 4.58, "HSE06": 4.93}, "methods_on_the_sign": "they agree", "bonds_cut": {"Ge–Ge": 3}, "atoms_tried": 4, "largest_move_of_the_rest_Å": 0.74}]}, "the_modified_layer": {"about": "All in r²SCAN+rVV10, as means over each group. For the surface's own atoms, two numbers are the values before and after the modification. Bonds are judged by distance. A back bond joins two of the starting surface's atoms, other than H and terminal groups, and counts as broken once it's 25% longer or another atom has gone into it. ICOHP (more negative for a stronger covalent bond, and not a bond energy) and the bond order ICOBI come from our DFT code's own, still provisional projection, and compare only between bonds of the same elements. Bader's charges are left out where their basins are in doubt. Löwdin's depend on the projection, and show only trends.", "added_atoms": [{"atoms": "12 H, bonded to 1 Ge", "height_over_those_Å": 1.07, "Bader_charge_e": -0.31, "Löwdin_charge_e": -0.03, "H–Ge": {"length_Å": 1.536, "ICOHP_eV": -6.02, "ICOBI": 0.94}}], "lowest_and_highest_added_atom_over_the_starting_top_Å": [0.29, 1.03], "mean_distance_to_the_nearest_like_added_atom_Å": {"H": 2.51}, "the_surface's_atoms": [{"atoms": "4 Ge, bonded to 1 H of the added atoms", "rise_Å": -0.01, "Bader_charge_e": [0.07, 0.32], "change_of_Löwdin_charge_e": 0.04, "back_bonds_an_atom": {"before": 3.0, "kept": 3.0}, "kept_back_bonds": {"to": "Ge", "length_Å": [2.499, 2.469], "ICOHP_eV": [-4.86, -5.08], "ICOBI": [0.904, 0.896]}}, {"atoms": "4 Ge, bonded to 2 H of the added atoms", "rise_Å": 0.13, "Bader_charge_e": [0.07, 0.63], "change_of_Löwdin_charge_e": 0.11, "back_bonds_an_atom": {"before": 3.0, "kept": 2.0, "broken": 1.0}, "kept_back_bonds": {"to": "Ge", "length_Å": [2.484, 2.435], "ICOHP_eV": [-4.96, -5.27], "ICOBI": [0.89, 0.92]}}], "broken_back_bonds_in_the_cell": 2}, "levels_eV": {"about": "The edges are the highest filled and lowest empty levels on the mesh, from the vacuum over the top face. The whole slab's are often states of its untreated back. They are a thin slab's, which may be surface states, and aren't the bulk's ionisation energy or electron affinity.", "edges": {"r²SCAN+rVV10": {"before": {"whole_slab": [-4.97, -4.65]}, "after": {"whole_slab": [-4.92, -3.34]}}, "HSE06": {"before": {"whole_slab": [-5.07, -4.41]}, "after": {"whole_slab": [-5.1, -3.16]}}}, "rise_of_the_vacuum_level_over_the_held_atoms'_potential": {"r²SCAN+rVV10": -0.2, "RPBE": -0.07, "rev-vdW-DF2": -0.06, "HSE06": -0.13}}, "other_structures": {"others_that_r²SCAN+rVV10_relaxed_to_within_0.01_to_0.2_eV_a_cell": 1}, "structure": {"about": "Relaxed in r²SCAN+rVV10, in Cartesian Å, and without its 48 deepest atoms.", "cell": [[11.313, 0.0, 0.0], [0.0, 11.313, 0.0], [0.0, 0.0, 29.0]], "added": ["H 0.17 11.16 12.71", "H 5.49 0.16 12.71", "H 2.67 8.65 12.71", "H 2.98 2.66 12.70", "H 9.04 7.91 12.57", "H 7.90 3.43 12.55", "H 6.27 5.06 12.54", "H 10.67 6.28 12.52", "H 1.11 4.60 12.04", "H 4.53 6.73 12.01", "H 9.57 1.69 12.00", "H 7.39 9.64 11.97"], "others": ["Ge 0.11 5.57 11.39", "Ge 5.54 5.75 11.39", "Ge 8.59 2.71 11.39", "Ge 8.37 8.61 11.39", "Ge 0.53 10.78 11.26", "Ge 5.13 0.53 11.26", "Ge 2.30 9.01 11.26", "Ge 3.36 2.30 11.26", "Ge 7.06 7.08 10.02", "Ge 9.91 4.23 10.02", "Ge 9.94 9.86 10.01", "Ge 7.03 1.45 10.01", "Ge 4.28 4.20 10.01", "Ge 1.38 7.12 10.01", "Ge 4.16 9.98 9.99", "Ge 1.50 1.33 9.99", "Ge 8.49 11.31 8.65", "Ge 2.83 5.66 8.65", "Ge 5.63 8.51 8.64", "Ge 0.03 2.80 8.64", "Ge 8.49 5.66 8.61", "Ge 5.71 2.88 8.52", "Ge 11.26 8.43 8.52", "Ge 2.83 11.31 8.45"]}, "beyond_DFT": {"method": "The RPA is exact exchange and the random-phase approximation's correlation on PBEsol's orbitals, in our DFT code, as single points without spin on the r²SCAN+rVV10 structures, and rSE adds renormalised single excitations. The slabs have one shifted k-point, or 2×2 where that needed a large correction, and 10 Å or more of vacuum, and the response a cutoff of 200 eV, with our DFT code's own corrections for the mesh and that cutoff. A 2×2 mesh moved three such energies by at most 2%, and six with large corrections by 1 to 22% (about 0.02 eV at most). 400 eV moved three on Si(100) by about 1%. These values haven't been checked against measurements.", "k_mesh": "1×1", "reaction": "1/2 H₂(g) → H(surface)", "mean_from_the_starting_surface_eV": {"RPA": -0.35, "RPA+rSE": -0.4}}, "run_times": ["r²SCAN+rVV10 relaxation of the starting surface in our DFT code, with other functionals' single points (72 atoms): 644 s on 16 vCPUs (AMD EPYC).", "r²SCAN+rVV10 relaxations of a gas in our DFT code, with other functionals' single points, 5 runs (1 to 5 atoms): 29 to 498 s each on 8 vCPUs (AMD EPYC, Intel Xeon).", "r²SCAN+rVV10 relaxations with the treatment undone, in our DFT code (72 atoms): 652 s on 16 vCPUs (Intel Xeon 6975P-C).", "r²SCAN+rVV10 relaxations of the surfaces that products leave behind, in our DFT code, with other functionals' single points, 2 runs (71 to 81 atoms): 2,861 to 6,126 s each on 16 vCPUs (AMD EPYC, Intel Xeon).", "HSE06 single points in our DFT code, from r²SCAN+rVV10's states, 2 runs (71 to 84 atoms): 111 to 132 s each on one H200.", "basin hopping on the learned potentials PET-MAD-XS and PET-MAD-S (1.6), 2 runs (84 atoms): 1,686 to 1,769 s each on 16 vCPUs (AMD EPYC).", "random changes to structures, with no calculation: 5 s on 4 vCPUs (AMD EPYC).", "relaxations with a learned potential, and not DFT, 3 runs (84 atoms): 1 to 23 s each on one shared H100.", "r²SCAN+rVV10 relaxations of a coverage's candidates in our DFT code, with other functionals' single points (84 atoms): 1,970 s on 16 vCPUs (AMD EPYC).", "the RPA on PBEsol's orbitals, in our DFT code, 2 runs (72 to 84 atoms): 46 to 50 s each on one H200.", "the RPA on PBEsol's orbitals, in our DFT code (2 atoms): 11 s on one H100."]}